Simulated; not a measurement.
{"formula": "V3Ir", "space_group": "Pm-3n", "property": "relaxed structure and ground state", "method": {"name": "B3LYP", "program": "dft", "in_general": "The crystal is relaxed with density functional theory in a plane-wave PAW code, using B3LYP, a hybrid functional that was fitted to molecules, with a fifth of exact exchange, with spin. DFT starts from a learned potential's guess (PET-MAD or PET-OMat) where that lies near the starting structure, and from the starting structure too where the guess goes far. A few collinear magnetic orders are tried wherever a moment survives, and the relaxation keeps the starting symmetry unless such an order lowers it. All this is at 0 K, for perfectly ordered crystals, without zero-point energy, spin–orbit coupling, a Hubbard U or long-range dispersion forces. Here r²SCAN relaxes each crystal first and searches its magnetic orders. B3LYP then relaxes it again on a coarser k-mesh, and its energy is corrected to the usual mesh by the change that r²SCAN shows between the two. In HSE06, where we tested it, that leaves an error of about 2 meV per atom in an insulator, and up to 20 in a metal. Where both functionals give a crystal no moments and a gap of over 0.15 eV, and r²SCAN shows that the coarser mesh displaces its structure, that is corrected in the same way."}, "notes": ["B3LYP began from r²SCAN's result, and ran on a coarser k-mesh. Its energy is corrected to the usual mesh by the change that r²SCAN shows between the two, which in a metal leaves it uncertain by 5 to 20 meV per atom."], "values": {"volume_Å3_per_atom": 13.65, "density_g_per_cm3": 10.49, "band_gap_eV": 0.0, "magnetic_order": "none"}, "structure": {"cell": {"a": 4.78}, "sites": [["V", "6c", 0.25, 0, 0.5], ["Ir", "2a", 0, 0, 0]], "relaxed_in": "B3LYP", "starting_structure": "a measured one from the Crystallography Open Database", "before_relaxation": {"space_group": "Pm-3n", "cell": {"a": 4.786}, "sites": [["V", "6c", 0.25, 0, 0.5], ["Ir", "2a", 0, 0, 0]]}}, "measured": ["Measured at an unlisted temperature: a = 4.786 Å (Giessen et al., Journal of the Less-Common Metals 13, 62, 1967; COD 1523683). The relaxed volume is 0.4% smaller."], "notes_on_the_results": {"notes": ["Relaxed V₃Ir: space group Pm-3n, 8 atoms in the primitive cell, 13.65 Å³ per atom, 10.49 g/cm³", "Neighbours: V has 10 V (2 at 2.39 and 8 at 2.93 Å) and 4 Ir at 2.67 Å. Ir has 12 V at 2.67 Å [icosahedron].", "Formation energy: −0.646 eV per atom, from bcc V (space group Im-3m) and fcc Ir (space group Fm-3m).", "Magnetism: no moments. No lower state with moments came from a search in r²SCAN, or from a start with high spins in B3LYP.", "r²SCAN had relaxed the crystal to 13.45 Å³ per atom.", "Band gap (B3LYP): none, so it is a metal."]}, "run_times": {"this_calculation": ["r²SCAN single point, 10 runs (8 atoms): from 2 s (432 k-points, light settings) to 50 s (500 k-points, spin-polarised, light settings) on 4 vCPUs, summing to 2.5 min.", "r²SCAN single point, 3 runs (16 atoms, spin-polarised, light settings): from 27 s (6×6×6 k-mesh) to 75 s (250 k-points) on 16 vCPUs, summing to 2.3 min.", "r²SCAN relaxation (8 atoms, 500 k-points, 4 steps): 24 s on 4 vCPUs (AMD EPYC).", "B3LYP single point, 3 runs (8 atoms, 108 k-points): from 13 s to 83 s (spin-polarised) on 16 vCPUs (AMD EPYC), summing to 2.6 min.", "B3LYP relaxation (8 atoms, 108 k-points, 4 steps): 42 s on 16 vCPUs (AMD EPYC).", "Together these used 1.7 vCPU-hours."]}}